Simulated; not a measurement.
{"formula": "PbAcO2Br", "space_group": "I4mm", "property": "relaxed structure and formation energy", "method": {"name": "r²SCAN+rVV10", "program": "dft", "known_error": "On layered crystals in our tests, it missed measured formation enthalpies by 0.08 eV per atom and volumes by 1.9% on average."}, "notes": ["A learned potential took the relaxation's first steps, and DFT finished it. No distortion of lower symmetry was looked for, except any that an order of spins or orbitals brings, so the crystal may be unstable against one.", "The values with spin–orbit coupling rest on a further run, with no atom moved. All the others leave it out. In our tests on four compounds of Pb, formation energies lay 0.12 eV per atom below measured enthalpies on average without the coupling, and 0.03 below with it.", "The hull is built from a list of measured and predicted phases of these elements, in the same method. Most of those were relaxed by a learned potential and then loosely by DFT, which in a few left the potential's cell as it was.", "Without spin–orbit coupling, which lowers free atoms of Tl, Pb, Bi and Po, the cohesive energy is too high.", "The formation energy is relative to fcc Pb, fcc Ac, O₂ molecules and solid Br₂.", "Our list of phases has no other structure of this formula, so none was compared.", "Actinium has no stable isotope, so this crystal is radioactive.", "The gap in r²SCAN+rVV10 is typically 20 to 30% too narrow, by our tests.", "With spin–orbit coupling a gap in r²SCAN+rVV10 is usually too narrow, so it needn't be nearer the real one than the gap without."], "values": {"formation_energy_eV_per_atom": -2.496, "energy_above_hull_meV_per_atom": 23, "cohesive_energy_eV_per_atom": 5.32, "band_gap_eV": 2.96, "gap_is_direct": false, "least_direct_gap_eV": 3.42, "density_g_per_cm3": 8.05, "volume_Å3_per_atom": 22.52, "magnetic_order": "none", "formation_energy_with_spin_orbit_eV_per_atom": -2.439, "band_gap_with_spin_orbit_eV": 2.77, "least_direct_gap_with_spin_orbit_eV": 3.21, "dimensions_of_bonding": 2, "is_polar": true, "nearest_neighbours_Å": {"Pb–O": 2.39, "Ac–O": 2.42, "Ac–Br": 3.45}, "neighbours": {"Pb": "4 O at 2.39 Å [PbO₄, all to one side, with angles of 76 and 122°]", "Ac": "4 O at 2.42 Å and 4 Br at 3.45 Å", "O": "2 Pb at 2.39 Å and 2 Ac at 2.42 Å", "Br": "4 Ac at 3.45 Å"}, "shortest_distances_of_other_pairs_Å": {"Pb–Ac": 3.79}, "lowest_mixture_of_other_formulas": [{"formula": "AcOBr", "space_group": "P4/nmm", "share_of_atoms": 0.6, "formation_energy_eV_per_atom": -3.35, "structure_is_from": "the Materials Project"}, {"formula": "PbO", "space_group": "P4/nmm", "share_of_atoms": 0.4, "formation_energy_eV_per_atom": -1.271, "structure_is_from": "the Materials Project"}], "energy_above_that_mixture_meV_per_atom": 23}, "structure": {"cell": {"a": 4.176, "c": 12.914}, "sites": [["Pb", "2a", 0, 0, 0], ["Ac", "2a", 0, 0, 0.3165], ["O", "4b", 0, 0.5, 0.4106], ["Br", "2a", 0, 0, 0.6788]], "relaxed_in": "r²SCAN+rVV10", "before_relaxation": {"source": "a calculated one from the Alexandria database", "space_group": "I4mm", "cell": {"a": 4.221, "c": 13.836}, "sites": [["Pb", "2a", 0, 0, 0], ["Ac", "2a", 0, 0, 0.3278], ["O", "4b", 0, 0.5, 0.4148], ["Br", "2a", 0, 0, 0.6945]]}}, "notes_on_the_results": {"notes": ["Through its 4 O, Pb shares edges with 4 Ac, and corners with 4 Pb (Pb–O–Pb 122°). Through its 4 O and 4 Br, Ac shares faces with 4 Ac, edges with 4 Pb, and corners with 4 Ac.", "The strongest bonds, judged by their lengths, form layers, and the shortest contact between those is Pb–Br at 3.75 Å.", "No moments survive from a start with parallel spins.", "The band gap is indirect, from a point near k = (0.4, 0, 0) to the zone-boundary point k = (0, 0, 1). The least direct gap lies at the zone-boundary point k = (0, 0, 1). Here k is in the reciprocal axes of the conventional cell."]}, "run_times": {"relaxation_and_ground_state": ["The learned potential PET-MAD, first guess at the structure, which DFT may not use (5 atoms): 13 s on 4 vCPUs (Intel Xeon).", "r²SCAN+rVV10 single point, 2 runs (5 atoms): 14 s (75 k-points) and 37 s (72 k-points, spin-polarised) on 4 vCPUs (Intel Xeon).", "r²SCAN+rVV10 relaxation, 2 runs (5 atoms): 30 s (400 k-points, 2 steps) and 2.6 min (72 k-points, 10 steps) on 4 vCPUs (Intel Xeon).", "r²SCAN+rVV10 single point with band energies, 2 runs (5 atoms, 100 k-points): 16 s (bands at 16 k-points) and 30 s (bands at 61 k-points) on 4 vCPUs (Intel Xeon).", "r²SCAN+rVV10+SOC single point with band energies (5 atoms, 75 k-points, bands at 9 k-points): 39 s on 4 vCPUs (Intel Xeon).", "r²SCAN+rVV10+SOC single point with band energies (5 atoms, 75 k-points, with a search for the band edges over many further k-points): 37 s on 16 vCPUs (Intel Xeon).", "Together these used 32 vCPU-minutes."]}}